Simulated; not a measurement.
{"formula": "CsSn", "space_group": "P-43n", "property": "Bader charges", "method": {"name": "r²SCAN, with Bader's analysis of the density", "program": "our DFT code", "known_error": "In our tests on over 100 crystals, our DFT code's and VASP's mean charges of an element differed by 0.01 e in the median, and by about 0.3 e at most, in perchlorates, where our DFT code's match a calculation with all the electrons."}, "notes": ["A Bader charge is not an oxidation state: in a salt it's usually smaller, and in an alloy it also counts how the atoms share the space.", "Our own script averages the atoms' charges, and gives any maximum of the density on a bond between two like atoms of a non-metal or metalloid to those atoms.", "The values leave out spin–orbit coupling.", "The remaining notes are on the crystal's structure and ground state.", "The gap in r²SCAN is typically 20 to 30% too narrow, by our tests."], "caution": "The crystal's structure or ground state is in some doubt; see the notes after the results.", "values": {"mean_charges_e": {"Cs": 0.7, "Sn": -0.7}, "mean_basin_volumes_Å3": {"Cs": 45.9, "Sn": 52.0}}, "structure": {"cell": {"a": 14.688}, "sites": [["Cs", "8e", 0.1666, 0.1666, 0.1666], ["Cs", "24i", 0.0655, 0.1414, 0.6638], ["Sn", "8e", 0.429, 0.429, 0.429], ["Sn", "24i", 0.0661, 0.4231, 0.6802]], "relaxed_in": "r²SCAN", "starting_structure": "a measured one from the Crystallography Open Database"}, "ground_state": {"method": "r²SCAN", "program": "our DFT code", "energy_above_hull_meV_per_atom": 0, "magnetic_order": "none"}, "notes_on_the_results": {"notes": ["The remaining notes are on the crystal's structure and ground state.", "Its volume ends 5% larger than in the measured structure from which it began, which is beyond the usual error."]}, "run_times": {"this_property": ["Our DFT code, r²SCAN single point with Bader charges (64 atoms, 3×3×3 k-mesh): 2.5 min on 16 vCPUs (Intel Xeon)."]}}